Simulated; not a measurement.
{"formula": "Fe5IrPt4", "space_group": "Pmmm", "property": "Mössbauer parameters", "of": {"nucleus": "193Ir"}, "method": {"name": "r²SCAN", "program": "dft", "known_error": "These runs use the DFT code's usual PAW data, as the ground state did."}, "notes": ["The hyperfine field rests on the calculated magnetic order, leaves out its orbital and dipolar parts, which can be as large, and isn't given as a value. It has hardly been tested at this nucleus, and may be several times off.", "Spin–orbit coupling is left out, which can move the gradients at and beside Ir and Pt. In our tests it moved some heavy elements' by next to nothing, and Bi's in Bi₂Se₃ by over half.", "The gradients are those of the magnetic state, whose order, uneven filling of the orbitals or slight distortion can give a site a gradient or an asymmetry that the structure's symmetry forbids.", "The remaining notes are on the crystal's structure and ground state.", "r²SCAN puts the magnetic metals Cr, Fe and Co too low in energy beside many of their compounds, so one that has been made can seem unstable, most of all where that element is among its competing phases.", "r²SCAN can give a metal moments that are too large, or that the real one lacks, and can choose the wrong order."], "values": {"sites": {"Ir": {"isomer_shift_mm_per_s": 0.43, "quadrupole_splitting_mm_per_s": -1.15, "Vzz_1e21_V_per_m2": -6.92, "asymmetry": 0.68, "Vzz_axis": "along a (towards a neighbouring Ir)", "contact_hyperfine_field_T": null}}}, "structure": {"cell": {"a": 2.779, "b": 3.572, "c": 13.903}, "sites": [["Fe", "1a", 0, 0, 0], ["Fe", "2q", 0, 0, 0.2018], ["Fe", "2q", 0, 0, 0.4048], ["Ir", "1h", 0.5, 0.5, 0.5], ["Pt", "2t", 0.5, 0.5, 0.1004], ["Pt", "2t", 0.5, 0.5, 0.301]], "relaxed_in": "r²SCAN", "starting_structure": "a calculated one from the Alexandria database"}, "ground_state": {"method": "r²SCAN", "program": "dft", "energy_above_hull_meV_per_atom": 12, "magnetic_order": "antiferromagnetic"}, "notes_on_the_results": {"notes": ["The parameters are for atoms at rest. Velocities are for the γ ray of 73 keV. The splitting has the sign of eQVzz, for the ground level's tabulated quadrupole moment Q of +751 mb (Stone, IAEA, INDC(NDS)-0833, 2021).", "At Ir the calculation gives a contact hyperfine field of zero.", "By Löwdin's projections in the DFT code, Ir's d orbitals hold 8.11 electrons, and dxy + dx²−y² − (dxz + dyz)/2 − dz² is +0.05, with z along the axis of Vzz. These counts move charge from anions to cations, so they compare only between sites with like neighbours, and to about 0.03 electron. A positive imbalance makes Vzz more positive, but uneven p orbitals, which aren't counted, often outweigh it.", "The isomer shift is against Ir metal, from the density at the nucleus by a straight line that is fitted to the measured shifts of 7 sites. So few sites make the known error itself unsure, and five of them are complex ions, which we calculated in salts of our own choice."]}, "run_times": {"this_property": ["r²SCAN single point with electric field gradients (20 atoms, 648 k-points, spin-polarised): 6.9 min on 16 vCPUs (Intel Xeon).", "r²SCAN single point with electric field gradients on a coarser k-mesh as a check (20 atoms, 315 k-points, spin-polarised): 50 s on 16 vCPUs (Intel Xeon).", "r²SCAN single point (20 atoms, 320 k-points, spin-polarised): 65 s on 16 vCPUs (AMD EPYC).", "Together these used 2.4 vCPU-hours."]}}